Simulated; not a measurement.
{"formula": "Ho2SiO4Se", "space_group": "Pbcm", "property": "Bader charges", "method": {"name": "r²SCAN, with Bader's analysis of the density", "program": "our DFT code", "known_error": "In our tests on ten compounds of lanthanides with 4f in the core, our DFT code's charge on the lanthanide was 0.03 to 0.08 e higher than VASP's, and no other element's differed by more."}, "notes": ["A Bader charge is not an oxidation state: in a salt it's usually smaller, and in an alloy it also counts how the atoms share the space.", "Our own script averages the atoms' charges, and gives any maximum of the density on a bond between two like atoms of a non-metal or metalloid to those atoms.", "The remaining notes are on the crystal's structure and ground state.", "Ho is calculated as trivalent, with its 4f electrons held in the core, so their moment and levels are left out. Its PAW file is pslibrary's, regenerated with an added f projector that was set by agreement with VASP.", "The gap in r²SCAN is usually too narrow, but the 4f levels that are left out, above all Pr's and Tb's, can really lie inside a wide gap, and make the real one narrower still."], "values": {"mean_charges_e": {"Ho": 2.17, "Si": 3.3, "O": -1.6, "Se": -1.27}, "mean_basin_volumes_Å3": {"Ho": 13.4, "Si": 2.7, "O": 12.8, "Se": 29.4}}, "structure": {"cell": {"a": 5.971, "b": 6.891, "c": 10.724}, "sites": [["Ho", "4c", 0.1079, 0.25, 0], ["Ho", "4d", 0.3684, 0.5283, 0.25], ["Si", "4c", 0.6125, 0.25, 0], ["O", "8e", 0.2236, 0.5682, 0.0319], ["O", "8e", 0.4451, 0.2407, 0.6208], ["Se", "4d", 0.0756, 0.8731, 0.25]], "relaxed_in": "r²SCAN", "starting_structure": "a calculated one from the Materials Project"}, "ground_state": {"method": "r²SCAN", "program": "our DFT code", "energy_above_hull_meV_per_atom": 0, "magnetic_order_without_4f_moments": "none"}, "run_times": {"this_property": ["Our DFT code, r²SCAN single point with Bader charges (32 atoms, 90 k-points): 25 s on 16 vCPUs (AMD EPYC)."]}}